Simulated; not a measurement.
{"series": "On β-ZrF₄(100), M(CH₃)₃ hands one CH₃ to one Zr atom, and leaves with one of the surface's halogen atoms", "what_changes": "the central atom M", "about": "These values are gathered from the members' own records, and the series may have further members that aren't given here. A pair of members is compared in the methods that have both. The methods disagree on it if two put it in opposite orders, each by more than any stated margin, and it's otherwise too close to tell if one is within that margin. Signs are counted likewise. A percentage is null where the mean size is within the margin. Agreement between methods doesn't show that they're right.", "quantities": [{"quantity": "the barrier from the lowest earlier minimum on the surface to the saddle, in eV", "methods_and_checks": ["A model of a step in thermal atomic layer etching. Materials and reagents are varied systematically, so this pair needn't be a known or workable etch. A star marks what is bound to the surface. Each gas is the one written molecule, though some would condense or form dimers, as those of Al and Ga do strongly. Plane-wave PAW DFT on slabs in the DFT code, with no zero-point terms. A learned potential proposed the structures, r²SCAN+rVV10 converged them, and any other method is a single point on those. This sort missed our check against the temperatures at which chlorosilanes begin to exchange Cl for F on fluoride powders, which tests only an order. Over 14 cases, the path's highest point over the free reagent in r²SCAN+rVV10 put 16 of 22 like pairs (73%) in the measured order, where the mark was 75% and chance gives 50%. No other reagent or sort of surface was tested. Si(CH₃)₄, which doesn't react, lay above SiCl₄ on 5 of the 5 fluorides that have both values, where the mark was 5 of 6. No single step's measured barrier was found. RPBE has no dispersion term, so can put a state that dispersion binds, as it does a large adsorbed molecule, far too high. The methods' agreement is therefore also counted without it. A search with twice the effort and another seed led DFT to a highest saddle or a product over 0.1 eV lower in 8 of 28 repeated cases (by up to 1.19 eV), and to another sort of outcome in 3. On bare oxides alone, it found a lower one in 4 of 7. "], "members": [{"member": "Al", "note": "F* + Al(CH₃)₃ → CH₃* + AlF(CH₃)₂. Al goes to a terminal F of the same Zr atom. The Al–F bond is already made at the path's start, and its forming may have a barrier. In r²SCAN+rVV10 this path's own products lie 1.5 eV above the saddle. Its own record lists a doubt.", "r²SCAN+rVV10": 0.18, "HSE06-D3(BJ)": 0.18, "rev-vdW-DF2": 0.17, "RPBE": 0.22, "ωB97M-V": 0.12}, {"member": "B", "note": "F* + B(CH₃)₃ → CH₃* + BF(CH₃)₂. B goes to a terminal F of the same Zr atom. In r²SCAN+rVV10 this path's own products lie 0.7 eV above the saddle. Its own record lists a doubt.", "r²SCAN+rVV10": 0.44, "HSE06-D3(BJ)": 0.52, "rev-vdW-DF2": 0.57, "RPBE": 1.06, "ωB97M-V": 0.47}, {"member": "Ga", "note": "F* + Ga(CH₃)₃ → CH₃* + GaF(CH₃)₂. Ga goes to a terminal F of the same Zr atom. The Ga–F bond is already made at the path's start, and its forming may have a barrier. In r²SCAN+rVV10 this path's own products lie 1.8 eV above the saddle. Its own record lists a doubt.", "r²SCAN+rVV10": 0.18, "HSE06-D3(BJ)": 0.14, "rev-vdW-DF2": 0.17, "RPBE": 0.14, "ωB97M-V": 0.12}, {"member": "In", "note": "F* + In(CH₃)₃ → CH₃* + InF(CH₃)₂. In goes to a terminal F of the same Zr atom. The In–F bond is already made at the path's start, and its forming may have a barrier. In r²SCAN+rVV10 this path's own products lie 2.2 eV above the saddle. Its own record lists a doubt. Its saddle is very loose, or another motion's.", "r²SCAN+rVV10": 0.05, "HSE06-D3(BJ)": 0.03, "rev-vdW-DF2": 0.05, "RPBE": 0.0, "ωB97M-V": 0.03}], "agreement": {"margin": 0.03, "all methods but RPBE": {"on_each_member's_sign": {"agree": 3, "disagree": 0, "too_close_to_tell": 1}, "on_each_pair's_order": {"agree": 5, "disagree": 0, "too_close_to_tell": 1}}, "all methods": {"on_each_member's_sign": {"agree": 3, "disagree": 0, "too_close_to_tell": 1}, "on_each_pair's_order": {"agree": 5, "disagree": 0, "too_close_to_tell": 1}}, "HSE06-D3(BJ) against r²SCAN+rVV10": {"on_each_member's_sign": {"agree": 3, "disagree": 0, "too_close_to_tell": 1}, "on_each_pair's_order": {"agree": 5, "disagree": 0, "too_close_to_tell": 1}, "mean_difference": 0.005, "mean_absolute_difference_as_percent_of_the_mean_size": 16.5, "mean_absolute_difference_in_changes_between_members_as_percent_of_their_mean_size": 32.5}, "rev-vdW-DF2 against r²SCAN+rVV10": {"on_each_member's_sign": {"agree": 4, "disagree": 0}, "on_each_pair's_order": {"agree": 5, "disagree": 0, "too_close_to_tell": 1}, "mean_difference": 0.0275, "mean_absolute_difference_as_percent_of_the_mean_size": 17.6, "mean_absolute_difference_in_changes_between_members_as_percent_of_their_mean_size": 36.8}, "ωB97M-V against r²SCAN+rVV10": {"on_each_member's_sign": {"agree": 3, "disagree": 0, "too_close_to_tell": 1}, "on_each_pair's_order": {"agree": 5, "disagree": 0, "too_close_to_tell": 1}, "mean_difference": -0.0275, "mean_absolute_difference_as_percent_of_the_mean_size": 20.0, "mean_absolute_difference_in_changes_between_members_as_percent_of_their_mean_size": 26.5}, "RPBE against r²SCAN+rVV10": {"on_each_member's_sign": {"agree": 3, "disagree": 0, "too_close_to_tell": 1}, "on_each_pair's_order": {"agree": 5, "disagree": 0, "too_close_to_tell": 1}, "mean_difference": 0.143, "mean_absolute_difference_as_percent_of_the_mean_size": 88.2, "mean_absolute_difference_in_changes_between_members_as_percent_of_their_mean_size": 178.6}}}, {"quantity": "the largest rise on the whole way from the reactants to the products, any desorption included, in eV", "methods_and_checks": ["A model of a step in thermal atomic layer etching. Materials and reagents are varied systematically, so this pair needn't be a known or workable etch. A star marks what is bound to the surface. Each gas is the one written molecule, though some would condense or form dimers, as those of Al and Ga do strongly. Plane-wave PAW DFT on slabs in the DFT code, with no zero-point terms. A learned potential proposed the structures, r²SCAN+rVV10 converged them, and any other method is a single point on those. This sort missed our check against the temperatures at which chlorosilanes begin to exchange Cl for F on fluoride powders, which tests only an order. Over 14 cases, the path's highest point over the free reagent in r²SCAN+rVV10 put 16 of 22 like pairs (73%) in the measured order, where the mark was 75% and chance gives 50%. No other reagent or sort of surface was tested. Si(CH₃)₄, which doesn't react, lay above SiCl₄ on 5 of the 5 fluorides that have both values, where the mark was 5 of 6. No single step's measured barrier was found. RPBE has no dispersion term, so can put a state that dispersion binds, as it does a large adsorbed molecule, far too high. The methods' agreement is therefore also counted without it. A search with twice the effort and another seed led DFT to a highest saddle or a product over 0.1 eV lower in 8 of 28 repeated cases (by up to 1.19 eV), and to another sort of outcome in 3. On bare oxides alone, it found a lower one in 4 of 7. "], "members": [{"member": "Al", "note": "F* + Al(CH₃)₃ → CH₃* + AlF(CH₃)₂. Al goes to a terminal F of the same Zr atom. The Al–F bond is already made at the path's start, and its forming may have a barrier. In r²SCAN+rVV10 this path's own products lie 1.5 eV above the saddle. In r²SCAN+rVV10 it is the leaving molecule's desorption (with any later settling of the surface), after the exchange, from the most strongly bound state that a separate search found, into which no path was calculated. Along the path alone it's 1.96 eV. Its own record lists a doubt.", "r²SCAN+rVV10": 2.11, "HSE06-D3(BJ)": 2.01, "rev-vdW-DF2": 1.72, "RPBE": 0.74, "ωB97M-V": 2.08}, {"member": "B", "note": "F* + B(CH₃)₃ → CH₃* + BF(CH₃)₂. B goes to a terminal F of the same Zr atom. In r²SCAN+rVV10 this path's own products lie 0.7 eV above the saddle. Its own record lists a doubt.", "r²SCAN+rVV10": 1.11, "HSE06-D3(BJ)": 1.02, "rev-vdW-DF2": 1.04, "RPBE": 1.37, "ωB97M-V": 1.09}, {"member": "Ga", "note": "F* + Ga(CH₃)₃ → CH₃* + GaF(CH₃)₂. Ga goes to a terminal F of the same Zr atom. The Ga–F bond is already made at the path's start, and its forming may have a barrier. In r²SCAN+rVV10 this path's own products lie 1.8 eV above the saddle. In r²SCAN+rVV10 it is the leaving molecule's desorption (with any later settling of the surface), after the exchange, from the most strongly bound state that a separate search found, into which no path was calculated. Along the path alone it's 2.02 eV. Its own record lists a doubt.", "r²SCAN+rVV10": 2.14, "HSE06-D3(BJ)": 2.02, "rev-vdW-DF2": 1.78, "RPBE": 1.15, "ωB97M-V": 2.14}, {"member": "In", "note": "F* + In(CH₃)₃ → CH₃* + InF(CH₃)₂. In goes to a terminal F of the same Zr atom. The In–F bond is already made at the path's start, and its forming may have a barrier. In r²SCAN+rVV10 this path's own products lie 2.2 eV above the saddle. Its own record lists a doubt.", "r²SCAN+rVV10": 2.46, "HSE06-D3(BJ)": 2.35, "rev-vdW-DF2": 2.11, "RPBE": 1.17, "ωB97M-V": 2.45}], "agreement": {"margin": 0.03, "all methods but RPBE": {"on_each_member's_sign": {"agree": 4, "disagree": 0}, "on_each_pair's_order": {"agree": 5, "disagree": 0, "too_close_to_tell": 1}}, "all methods": {"on_each_member's_sign": {"agree": 4, "disagree": 0}, "on_each_pair's_order": {"agree": 1, "disagree": 3, "too_close_to_tell": 2}}, "HSE06-D3(BJ) against r²SCAN+rVV10": {"on_each_member's_sign": {"agree": 4, "disagree": 0}, "on_each_pair's_order": {"agree": 5, "disagree": 0, "too_close_to_tell": 1}, "mean_difference": -0.105, "mean_absolute_difference_as_percent_of_the_mean_size": 5.4, "mean_absolute_difference_in_changes_between_members_as_percent_of_their_mean_size": 2.5}, "rev-vdW-DF2 against r²SCAN+rVV10": {"on_each_member's_sign": {"agree": 4, "disagree": 0}, "on_each_pair's_order": {"agree": 5, "disagree": 0, "too_close_to_tell": 1}, "mean_difference": -0.293, "mean_absolute_difference_as_percent_of_the_mean_size": 15.0, "mean_absolute_difference_in_changes_between_members_as_percent_of_their_mean_size": 23.8}, "ωB97M-V against r²SCAN+rVV10": {"on_each_member's_sign": {"agree": 4, "disagree": 0}, "on_each_pair's_order": {"agree": 5, "disagree": 0, "too_close_to_tell": 1}, "mean_difference": -0.015, "mean_absolute_difference_as_percent_of_the_mean_size": 0.8, "mean_absolute_difference_in_changes_between_members_as_percent_of_their_mean_size": 2.5}, "RPBE against r²SCAN+rVV10": {"on_each_member's_sign": {"agree": 4, "disagree": 0}, "on_each_pair's_order": {"agree": 1, "disagree": 3, "too_close_to_tell": 2}, "mean_difference": -0.848, "mean_absolute_difference_as_percent_of_the_mean_size": 50.0, "mean_absolute_difference_in_changes_between_members_as_percent_of_their_mean_size": 127.2}}}, {"quantity": "the saddle's energy from the gas, in eV", "methods_and_checks": ["A model of a step in thermal atomic layer etching. Materials and reagents are varied systematically, so this pair needn't be a known or workable etch. A star marks what is bound to the surface. Each gas is the one written molecule, though some would condense or form dimers, as those of Al and Ga do strongly. Plane-wave PAW DFT on slabs in the DFT code, with no zero-point terms. A learned potential proposed the structures, r²SCAN+rVV10 converged them, and any other method is a single point on those. This sort missed our check against the temperatures at which chlorosilanes begin to exchange Cl for F on fluoride powders, which tests only an order. Over 14 cases, the path's highest point over the free reagent in r²SCAN+rVV10 put 16 of 22 like pairs (73%) in the measured order, where the mark was 75% and chance gives 50%. No other reagent or sort of surface was tested. Si(CH₃)₄, which doesn't react, lay above SiCl₄ on 5 of the 5 fluorides that have both values, where the mark was 5 of 6. No single step's measured barrier was found. RPBE has no dispersion term, so can put a state that dispersion binds, as it does a large adsorbed molecule, far too high. The methods' agreement is therefore also counted without it. A search with twice the effort and another seed led DFT to a highest saddle or a product over 0.1 eV lower in 8 of 28 repeated cases (by up to 1.19 eV), and to another sort of outcome in 3. On bare oxides alone, it found a lower one in 4 of 7. "], "members": [{"member": "Al", "note": "F* + Al(CH₃)₃ → CH₃* + AlF(CH₃)₂. Al goes to a terminal F of the same Zr atom. The Al–F bond is already made at the path's start, and its forming may have a barrier. In r²SCAN+rVV10 this path's own products lie 1.5 eV above the saddle. Its own record lists a doubt.", "r²SCAN+rVV10": -1.22, "HSE06-D3(BJ)": -1.13, "rev-vdW-DF2": -0.9, "RPBE": 0.15, "ωB97M-V": -1.21}, {"member": "B", "note": "F* + B(CH₃)₃ → CH₃* + BF(CH₃)₂. B goes to a terminal F of the same Zr atom. In r²SCAN+rVV10 this path's own products lie 0.7 eV above the saddle. Its own record lists a doubt.", "r²SCAN+rVV10": 0.1, "HSE06-D3(BJ)": 0.21, "rev-vdW-DF2": 0.35, "RPBE": 1.37, "ωB97M-V": 0.13}, {"member": "Ga", "note": "F* + Ga(CH₃)₃ → CH₃* + GaF(CH₃)₂. Ga goes to a terminal F of the same Zr atom. The Ga–F bond is already made at the path's start, and its forming may have a barrier. In r²SCAN+rVV10 this path's own products lie 1.8 eV above the saddle. Its own record lists a doubt.", "r²SCAN+rVV10": -0.78, "HSE06-D3(BJ)": -0.69, "rev-vdW-DF2": -0.48, "RPBE": 0.53, "ωB97M-V": -0.75}, {"member": "In", "note": "F* + In(CH₃)₃ → CH₃* + InF(CH₃)₂. In goes to a terminal F of the same Zr atom. The In–F bond is already made at the path's start, and its forming may have a barrier. In r²SCAN+rVV10 this path's own products lie 2.2 eV above the saddle. Its own record lists a doubt. Its saddle is very loose, or another motion's.", "r²SCAN+rVV10": -1.18, "HSE06-D3(BJ)": -1.07, "rev-vdW-DF2": -0.85, "RPBE": 0.17, "ωB97M-V": -1.1}], "agreement": {"margin": 0.03, "all methods but RPBE": {"on_each_member's_sign": {"agree": 4, "disagree": 0}, "on_each_pair's_order": {"agree": 6, "disagree": 0}}, "all methods": {"on_each_member's_sign": {"agree": 1, "disagree": 3}, "on_each_pair's_order": {"agree": 5, "disagree": 0, "too_close_to_tell": 1}}, "HSE06-D3(BJ) against r²SCAN+rVV10": {"on_each_member's_sign": {"agree": 4, "disagree": 0}, "on_each_pair's_order": {"agree": 6, "disagree": 0}, "mean_difference": 0.1, "mean_absolute_difference_as_percent_of_the_mean_size": 12.2, "mean_absolute_difference_in_changes_between_members_as_percent_of_their_mean_size": 1.8}, "rev-vdW-DF2 against r²SCAN+rVV10": {"on_each_member's_sign": {"agree": 4, "disagree": 0}, "on_each_pair's_order": {"agree": 6, "disagree": 0}, "mean_difference": 0.3, "mean_absolute_difference_as_percent_of_the_mean_size": 36.6, "mean_absolute_difference_in_changes_between_members_as_percent_of_their_mean_size": 6.0}, "ωB97M-V against r²SCAN+rVV10": {"on_each_member's_sign": {"agree": 4, "disagree": 0}, "on_each_pair's_order": {"agree": 6, "disagree": 0}, "mean_difference": 0.0375, "mean_absolute_difference_as_percent_of_the_mean_size": 4.6, "mean_absolute_difference_in_changes_between_members_as_percent_of_their_mean_size": 4.8}, "RPBE against r²SCAN+rVV10": {"on_each_member's_sign": {"agree": 1, "disagree": 3}, "on_each_pair's_order": {"agree": 5, "disagree": 0, "too_close_to_tell": 1}, "mean_difference": 1.32, "mean_absolute_difference_as_percent_of_the_mean_size": 161.6, "mean_absolute_difference_in_changes_between_members_as_percent_of_their_mean_size": 7.8}}}, {"quantity": "the adsorption energy, in eV", "methods_and_checks": ["A model of a step in thermal atomic layer etching. Materials and reagents are varied systematically, so this pair needn't be a known or workable etch. A star marks what is bound to the surface. Each gas is the one written molecule, though some would condense or form dimers, as those of Al and Ga do strongly. Plane-wave PAW DFT on slabs in the DFT code, with no zero-point terms. A learned potential proposed the structures, r²SCAN+rVV10 converged them, and any other method is a single point on those. This sort missed our check against the temperatures at which chlorosilanes begin to exchange Cl for F on fluoride powders, which tests only an order. Over 14 cases, the path's highest point over the free reagent in r²SCAN+rVV10 put 16 of 22 like pairs (73%) in the measured order, where the mark was 75% and chance gives 50%. No other reagent or sort of surface was tested. Si(CH₃)₄, which doesn't react, lay above SiCl₄ on 5 of the 5 fluorides that have both values, where the mark was 5 of 6. No single step's measured barrier was found. RPBE has no dispersion term, so can put a state that dispersion binds, as it does a large adsorbed molecule, far too high. The methods' agreement is therefore also counted without it. A search with twice the effort and another seed led DFT to a highest saddle or a product over 0.1 eV lower in 8 of 28 repeated cases (by up to 1.19 eV), and to another sort of outcome in 3. On bare oxides alone, it found a lower one in 4 of 7. "], "members": [{"member": "Al", "note": "F* + Al(CH₃)₃ → CH₃* + AlF(CH₃)₂. The gas is bound as an adduct, by its Al to the surface's F. Its own record lists a doubt.", "r²SCAN+rVV10": -1.41, "HSE06-D3(BJ)": -1.32, "rev-vdW-DF2": -1.06, "RPBE": -0.07, "ωB97M-V": -1.33}, {"member": "B", "note": "F* + B(CH₃)₃ → CH₃* + BF(CH₃)₂. Its own record lists a doubt.", "r²SCAN+rVV10": -0.34, "HSE06-D3(BJ)": -0.31, "rev-vdW-DF2": -0.22, "RPBE": 0.31, "ωB97M-V": -0.34}, {"member": "Ga", "note": "F* + Ga(CH₃)₃ → CH₃* + GaF(CH₃)₂. The gas is bound as an adduct, by its Ga to the surface's F. Its own record lists a doubt.", "r²SCAN+rVV10": -0.95, "HSE06-D3(BJ)": -0.83, "rev-vdW-DF2": -0.65, "RPBE": 0.39, "ωB97M-V": -0.87}, {"member": "In", "note": "F* + In(CH₃)₃ → CH₃* + InF(CH₃)₂. The gas is bound as an adduct, by its In to the surface's F. Its own record lists a doubt.", "r²SCAN+rVV10": -1.24, "HSE06-D3(BJ)": -1.1, "rev-vdW-DF2": -0.9, "RPBE": 0.16, "ωB97M-V": -1.13}], "agreement": {"margin": 0.03, "all methods but RPBE": {"on_each_member's_sign": {"agree": 4, "disagree": 0}, "on_each_pair's_order": {"agree": 6, "disagree": 0}}, "all methods": {"on_each_member's_sign": {"agree": 1, "disagree": 3}, "on_each_pair's_order": {"agree": 5, "disagree": 1}}, "HSE06-D3(BJ) against r²SCAN+rVV10": {"on_each_member's_sign": {"agree": 4, "disagree": 0}, "on_each_pair's_order": {"agree": 6, "disagree": 0}, "mean_difference": 0.095, "mean_absolute_difference_as_percent_of_the_mean_size": 9.6, "mean_absolute_difference_in_changes_between_members_as_percent_of_their_mean_size": 10.3}, "rev-vdW-DF2 against r²SCAN+rVV10": {"on_each_member's_sign": {"agree": 4, "disagree": 0}, "on_each_pair's_order": {"agree": 6, "disagree": 0}, "mean_difference": 0.277, "mean_absolute_difference_as_percent_of_the_mean_size": 28.2, "mean_absolute_difference_in_changes_between_members_as_percent_of_their_mean_size": 20.9}, "ωB97M-V against r²SCAN+rVV10": {"on_each_member's_sign": {"agree": 4, "disagree": 0}, "on_each_pair's_order": {"agree": 6, "disagree": 0}, "mean_difference": 0.0675, "mean_absolute_difference_as_percent_of_the_mean_size": 6.9, "mean_absolute_difference_in_changes_between_members_as_percent_of_their_mean_size": 9.4}, "RPBE against r²SCAN+rVV10": {"on_each_member's_sign": {"agree": 1, "disagree": 3}, "on_each_pair's_order": {"agree": 5, "disagree": 1}, "mean_difference": 1.18, "mean_absolute_difference_as_percent_of_the_mean_size": 120.1, "mean_absolute_difference_in_changes_between_members_as_percent_of_their_mean_size": 64.3}}}, {"quantity": "the reaction energy, in eV", "methods_and_checks": ["A model of a step in thermal atomic layer etching. Materials and reagents are varied systematically, so this pair needn't be a known or workable etch. A star marks what is bound to the surface. Each gas is the one written molecule, though some would condense or form dimers, as those of Al and Ga do strongly. Plane-wave PAW DFT on slabs in the DFT code, with no zero-point terms. A learned potential proposed the structures, r²SCAN+rVV10 converged them, and any other method is a single point on those. This sort missed our check against the temperatures at which chlorosilanes begin to exchange Cl for F on fluoride powders, which tests only an order. Over 14 cases, the path's highest point over the free reagent in r²SCAN+rVV10 put 16 of 22 like pairs (73%) in the measured order, where the mark was 75% and chance gives 50%. No other reagent or sort of surface was tested. Si(CH₃)₄, which doesn't react, lay above SiCl₄ on 5 of the 5 fluorides that have both values, where the mark was 5 of 6. No single step's measured barrier was found. RPBE has no dispersion term, so can put a state that dispersion binds, as it does a large adsorbed molecule, far too high. The methods' agreement is therefore also counted without it. A search with twice the effort and another seed led DFT to a highest saddle or a product over 0.1 eV lower in 8 of 28 repeated cases (by up to 1.19 eV), and to another sort of outcome in 3. On bare oxides alone, it found a lower one in 4 of 7. "], "members": [{"member": "Al", "note": "F* + Al(CH₃)₃ → CH₃* + AlF(CH₃)₂. Its own record lists a doubt.", "r²SCAN+rVV10": 0.24, "HSE06-D3(BJ)": 0.22, "rev-vdW-DF2": 0.29, "RPBE": 0.45, "ωB97M-V": 0.24}, {"member": "B", "note": "F* + B(CH₃)₃ → CH₃* + BF(CH₃)₂. Its own record lists a doubt.", "r²SCAN+rVV10": 0.77, "HSE06-D3(BJ)": 0.71, "rev-vdW-DF2": 0.82, "RPBE": 0.93, "ωB97M-V": 0.75}, {"member": "Ga", "note": "F* + Ga(CH₃)₃ → CH₃* + GaF(CH₃)₂. Its own record lists a doubt.", "r²SCAN+rVV10": 1.01, "HSE06-D3(BJ)": 0.98, "rev-vdW-DF2": 1.03, "RPBE": 1.15, "ωB97M-V": 1.03}, {"member": "In", "note": "F* + In(CH₃)₃ → CH₃* + InF(CH₃)₂. Its own record lists a doubt.", "r²SCAN+rVV10": 1.03, "HSE06-D3(BJ)": 1.04, "rev-vdW-DF2": 1.06, "RPBE": 1.17, "ωB97M-V": 1.1}], "agreement": {"margin": 0.03, "all methods but RPBE": {"on_each_member's_sign": {"agree": 4, "disagree": 0}, "on_each_pair's_order": {"agree": 5, "disagree": 0, "too_close_to_tell": 1}}, "all methods": {"on_each_member's_sign": {"agree": 4, "disagree": 0}, "on_each_pair's_order": {"agree": 5, "disagree": 0, "too_close_to_tell": 1}}, "HSE06-D3(BJ) against r²SCAN+rVV10": {"on_each_member's_sign": {"agree": 4, "disagree": 0}, "on_each_pair's_order": {"agree": 5, "disagree": 0, "too_close_to_tell": 1}, "mean_difference": -0.025, "mean_absolute_difference_as_percent_of_the_mean_size": 3.9, "mean_absolute_difference_in_changes_between_members_as_percent_of_their_mean_size": 8.4}, "rev-vdW-DF2 against r²SCAN+rVV10": {"on_each_member's_sign": {"agree": 4, "disagree": 0}, "on_each_pair's_order": {"agree": 5, "disagree": 0, "too_close_to_tell": 1}, "mean_difference": 0.0375, "mean_absolute_difference_as_percent_of_the_mean_size": 4.9, "mean_absolute_difference_in_changes_between_members_as_percent_of_their_mean_size": 4.2}, "ωB97M-V against r²SCAN+rVV10": {"on_each_member's_sign": {"agree": 4, "disagree": 0}, "on_each_pair's_order": {"agree": 5, "disagree": 0, "too_close_to_tell": 1}, "mean_difference": 0.0175, "mean_absolute_difference_as_percent_of_the_mean_size": 3.6, "mean_absolute_difference_in_changes_between_members_as_percent_of_their_mean_size": 11.1}, "RPBE against r²SCAN+rVV10": {"on_each_member's_sign": {"agree": 4, "disagree": 0}, "on_each_pair's_order": {"agree": 5, "disagree": 0, "too_close_to_tell": 1}, "mean_difference": 0.162, "mean_absolute_difference_as_percent_of_the_mean_size": 21.3, "mean_absolute_difference_in_changes_between_members_as_percent_of_their_mean_size": 8.8}}}]}